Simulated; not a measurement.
{"material": "amorphous Ga₀.₉In₀.₁O₁.₅ on 4H-SiC", "family": "amorphous insulators on GaN and silicon carbide", "design": {"channel": "4H-SiC", "host": "Ga", "guest": "In", "share": 0.1, "nitrogen": 0}, "what": "one periodic stack of amorphous Ga₀.₉In₀.₁O₁.₅ and 4H-SiC(0001), with two interfaces", "formula": "Ga41In5C120H24O81Si120", "method": "Quenched from the melt with the learned potential PET-MAD, and partly relaxed in r²SCAN with the channel's inner planes held. The barriers use this stack's line-up, HSE06 edges for the channel, and dielectric-dependent PBE0 edges for the vibrating glass. The channel is two mirrored halves, whose backs are capped with hydrogen and face each other across a gap.", "check_against_measurements": {"summary": "Barriers for holes were compared with 18 photoemission values from three groups, mostly of simple oxides on GaN. A change of insulator within one group's values was 0.63 eV off, against 1.03 eV for predicting no change, but among the metal oxides alone it was hardly better than predicting no change. Barriers for electrons failed the same check (1.6 eV off, no better than no change), and oxynitrides, the interface's own dipole and the other properties are unchecked.", "properties": {"barrier for holes": {"bar": "missed, with an error in a change of 0.63 eV, where 0.5 was allowed and predicting no change gives 1.03", "least_change_taken_as_resolved": "0.65 eV"}}, "failed": {"barrier for electrons": "an error in a change of 1.63 eV, against a bar of 0.50 and 1.60 for predicting no change"}}, "known_limit": "Against 12 measured cases on GaN and SiC, ten of this method's conduction edges were within about 0.8 eV, as often high as low. MgO's was about 3 eV too low, and that of an oxide of Al and Ti 1.5 eV too high. So a change in the barrier for electrons between insulators was no better than predicting none.", "caveats": ["By our own rule, a cell is partly crystallised if its cations' strongest Bragg peak is over half a perfect crystal's. Glassy ones have 0.15 to 0.4 of it, and some lie between.", "The hybrid's gaps of these glasses can miss those of real films by about 2 eV either way. Silica's is 9.9 eV against a measured 8.9 (Afanas'ev and Stesmans, 2000), and MgO's barriers on GaN are 2.3 eV for holes and 0.1 for electrons, against a measured 1.2 and 2.8 (Supardan and colleagues, 2019)."], "quench_ps": 13.8, "partly_crystallised": false, "strongest_bragg_peak_of_the_cations": 0.368, "barriers_ev": {"electrons": -0.951, "holes": 2.141}, "r2scan_gap_at_one_k_point_ev": 2.037, "largest_force_left_ev_angstrom": 0.083, "structure_from_learned_potential": {"lattice_angstrom": [[9.228, 5.328, 0.0], [-9.228, 5.328, 0.0], [0.0, 0.0, 44.977]], "sites_fractional": [["Si", 0.0005, 0.5033, 0.6086], ["Si", 0.1671, 0.8417, 0.6097], ["Si", 0.0024, 0.0081, 0.6094], ["Si", 0.1742, 0.3422, 0.6075], ["Si", 0.3353, 0.6738, 0.6109], ["Si", 0.3351, 0.1721, 0.6093], ["Si", 0.5031, 0.5058, 0.6097], ["Si", 0.669, 0.8432, 0.6109], ["Si", 0.5014, 0.0053, 0.6096], ["Si", 0.6683, 0.3354, 0.6095], ["Si", 0.8303, 0.6681, 0.6095], ["Si", 0.8387, 0.173, 0.6088], ["C", 0.1675, 0.6727, 0.5962], ["C", 0.3355, 0.0054, 0.5957], ["C", 0.1697, 0.1717, 0.5947], ["C", 0.3385, 0.5086, 0.5953], ["C", 0.5014, 0.8391, 0.596], ["C", 0.5025, 0.3374, 0.5956], ["C", 0.6673, 0.6739, 0.5962], ["C", 0.836, 0.0059, 0.5955], ["C", 0.6698, 0.17, 0.5956], ["C", 0.833, 0.5025, 0.595], ["C", 0.9985, 0.8377, 0.596], ["C", 0.0039, 0.3384, 0.5949], ["Si", 0.1669, 0.6678, 0.5538], ["Si", 0.3337, 0.0007, 0.5535], ["Si", 0.1672, 0.1672, 0.5531], ["Si", 0.3345, 0.5019, 0.5534], ["Si", 0.5001, 0.8342, 0.5539], ["Si", 0.5005, 0.334, 0.5536], ["Si", 0.6665, 0.6682, 0.5538], ["Si", 0.8337, 0.0008, 0.5535], ["Si", 0.6672, 0.167, 0.5534], ["Si", 0.8329, 0.5003, 0.5533], ["Si", 0.9994, 0.8339, 0.5537], ["Si", 0.0004, 0.334, 0.5531], ["C", 0.1667, 0.5, 0.5394], ["C", 0.3333, 0.8333, 0.5394], ["C", 0.1667, 1.0, 0.5394], ["C", 0.3333, 0.3333, 0.5394], ["C", 0.5, 0.6667, 0.5394], ["C", 0.5, 0.1667, 0.5394], ["C", 0.6667, 0.5, 0.5394], ["C", 0.8333, 0.8333, 0.5394], ["C", 0.6667, 1.0, 0.5394], ["C", 0.8333, 0.3333, 0.5394], ["C", 0.0, 0.6667, 0.5394], ["C", 0.0, 0.1667, 0.5394], ["Si", 0.1667, 0.5, 0.4973], ["Si", 0.3333, 0.8333, 0.4973], ["Si", 0.1667, 1.0, 0.4973], ["Si", 0.3333, 0.3333, 0.4973], ["Si", 0.5, 0.6667, 0.4973], ["Si", 0.5, 0.1667, 0.4973], ["Si", 0.6667, 0.5, 0.4973], ["Si", 0.8333, 0.8333, 0.4973], ["Si", 0.6667, 1.0, 0.4973], ["Si", 0.8333, 0.3333, 0.4973], ["Si", 0.0, 0.6667, 0.4973], ["Si", 0.0, 0.1667, 0.4973], ["C", 0.1667, 0.6667, 0.4833], ["C", 0.3333, 0.0, 0.4833], ["C", 0.1667, 0.1667, 0.4833], ["C", 0.3333, 0.5, 0.4833], ["C", 0.5, 0.8333, 0.4833], ["C", 0.5, 0.3333, 0.4833], ["C", 0.6667, 0.6667, 0.4833], ["C", 0.8333, 0.0, 0.4833], ["C", 0.6667, 0.1667, 0.4833], ["C", 0.8333, 0.5, 0.4833], ["C", 0.0, 0.8333, 0.4833], ["C", 0.0, 0.3333, 0.4833], ["Si", 0.1667, 0.6667, 0.4413], ["Si", 0.3333, 0.0, 0.4413], ["Si", 0.1667, 0.1667, 0.4413], ["Si", 0.3333, 0.5, 0.4413], ["Si", 0.5, 0.8333, 0.4413], ["Si", 0.5, 0.3333, 0.4413], ["Si", 0.6667, 0.6667, 0.4413], ["Si", 0.8333, 0.0, 0.4413], ["Si", 0.6667, 0.1667, 0.4413], ["Si", 0.8333, 0.5, 0.4413], ["Si", 0.0, 0.8333, 0.4413], ["Si", 0.0, 0.3333, 0.4413], ["C", 1.0, 0.5, 0.4275], ["C", 0.1667, 0.8333, 0.4275], ["C", 0.0, 0.0, 0.4275], ["C", 0.1667, 0.3333, 0.4275], ["C", 0.3333, 0.6667, 0.4275], ["C", 0.3333, 0.1667, 0.4275], ["C", 0.5, 0.5, 0.4275], ["C", 0.6667, 0.8333, 0.4275], ["C", 0.5, 1.0, 0.4275], ["C", 0.6667, 0.3333, 0.4275], ["C", 0.8333, 0.6667, 0.4275], ["C", 0.8333, 0.1667, 0.4275], ["Si", 1.0, 0.5, 0.3854], ["Si", 0.1667, 0.8333, 0.3854], ["Si", 0.0, 0.0, 0.3854], ["Si", 0.1667, 0.3333, 0.3854], ["Si", 0.3333, 0.6667, 0.3854], ["Si", 0.3333, 0.1667, 0.3854], ["Si", 0.5, 0.5, 0.3854], ["Si", 0.6667, 0.8333, 0.3854], ["Si", 0.5, 1.0, 0.3854], ["Si", 0.6667, 0.3333, 0.3854], ["Si", 0.8333, 0.6667, 0.3854], ["Si", 0.8333, 0.1667, 0.3854], ["C", 0.1667, 0.6667, 0.3713], ["C", 0.3333, 0.0, 0.3713], ["C", 0.1667, 0.1667, 0.3713], ["C", 0.3333, 0.5, 0.3713], ["C", 0.5, 0.8333, 0.3713], ["C", 0.5, 0.3333, 0.3713], ["C", 0.6667, 0.6667, 0.3713], ["C", 0.8333, 0.0, 0.3713], ["C", 0.6667, 0.1667, 0.3713], ["C", 0.8333, 0.5, 0.3713], ["C", 0.0, 0.8333, 0.3713], ["C", 0.0, 0.3333, 0.3713], ["H", 0.1667, 0.6667, 0.3476], ["H", 0.3333, 0.0, 0.3476], ["H", 0.1667, 0.1667, 0.3476], ["H", 0.3333, 0.5, 0.3476], ["H", 0.5, 0.8333, 0.3476], ["H", 0.5, 0.3333, 0.3476], ["H", 0.6667, 0.6667, 0.3476], ["H", 0.8333, 0.0, 0.3476], ["H", 0.6667, 0.1667, 0.3476], ["H", 0.8333, 0.5, 0.3476], ["H", 0.0, 0.8333, 0.3476], ["H", 0.0, 0.3333, 0.3476], ["Si", 0.0003, 0.4999, 0.9988], ["Si", 0.1667, 0.832, 0.0002], ["Si", 0.0011, 0.0032, 0.0005], ["Si", 0.1698, 0.3334, 0.999], ["Si", 0.3392, 0.6668, 0.9988], ["Si", 0.3296, 0.1634, 0.0019], ["Si", 0.4994, 0.5021, 1.0], ["Si", 0.6701, 0.8354, 0.9987], ["Si", 0.5012, 0.0015, 0.998], ["Si", 0.6663, 0.3357, 0.0002], ["Si", 0.8353, 0.6669, 0.0012], ["Si", 0.8314, 0.1699, 0.998], ["C", 0.169, 0.6662, 0.0127], ["C", 0.3343, 0.9973, 0.0137], ["C", 0.1662, 0.1671, 0.015], ["C", 0.3347, 0.5007, 0.0142], ["C", 0.5037, 0.8369, 0.0127], ["C", 0.4982, 0.3339, 0.0138], ["C", 0.6681, 0.6679, 0.0137], ["C", 0.8331, 0.003, 0.0133], ["C", 0.6646, 0.1673, 0.0131], ["C", 0.8346, 0.5005, 0.0144], ["C", 0.0013, 0.8339, 0.014], ["C", 0.0004, 0.3334, 0.0125], ["Si", 0.1671, 0.6663, 0.0553], ["Si", 0.3339, 0.999, 0.0559], ["Si", 0.1663, 0.1671, 0.0563], ["Si", 0.3335, 0.5, 0.0558], ["Si", 0.501, 0.8344, 0.0552], ["Si", 0.4997, 0.3338, 0.0559], ["Si", 0.6667, 0.667, 0.0559], ["Si", 0.8331, 0.0009, 0.0554], ["Si", 0.6661, 0.1662, 0.0555], ["Si", 0.8337, 0.4999, 0.0561], ["Si", 0.0003, 0.8334, 0.0561], ["Si", 0.9999, 0.3332, 0.0551], ["C", 0.1667, 0.5, 0.0699], ["C", 0.3333, 0.8333, 0.0699], ["C", 0.1667, 1.0, 0.0699], ["C", 0.3333, 0.3333, 0.0699], ["C", 0.5, 0.6667, 0.0699], ["C", 0.5, 0.1667, 0.0699], ["C", 0.6667, 0.5, 0.0699], ["C", 0.8333, 0.8333, 0.0699], ["C", 0.6667, 1.0, 0.0699], ["C", 0.8333, 0.3333, 0.0699], ["C", 0.0, 0.6667, 0.0699], ["C", 0.0, 0.1667, 0.0699], ["Si", 0.1667, 0.5, 0.112], ["Si", 0.3333, 0.8333, 0.112], ["Si", 0.1667, 1.0, 0.112], ["Si", 0.3333, 0.3333, 0.112], ["Si", 0.5, 0.6667, 0.112], ["Si", 0.5, 0.1667, 0.112], ["Si", 0.6667, 0.5, 0.112], ["Si", 0.8333, 0.8333, 0.112], ["Si", 0.6667, 1.0, 0.112], ["Si", 0.8333, 0.3333, 0.112], ["Si", 0.0, 0.6667, 0.112], ["Si", 0.0, 0.1667, 0.112], ["C", 0.1667, 0.6667, 0.126], ["C", 0.3333, 0.0, 0.126], ["C", 0.1667, 0.1667, 0.126], ["C", 0.3333, 0.5, 0.126], ["C", 0.5, 0.8333, 0.126], ["C", 0.5, 0.3333, 0.126], ["C", 0.6667, 0.6667, 0.126], ["C", 0.8333, 0.0, 0.126], ["C", 0.6667, 0.1667, 0.126], ["C", 0.8333, 0.5, 0.126], ["C", 0.0, 0.8333, 0.126], ["C", 0.0, 0.3333, 0.126], ["Si", 0.1667, 0.6667, 0.168], ["Si", 0.3333, 0.0, 0.168], ["Si", 0.1667, 0.1667, 0.168], ["Si", 0.3333, 0.5, 0.168], ["Si", 0.5, 0.8333, 0.168], ["Si", 0.5, 0.3333, 0.168], ["Si", 0.6667, 0.6667, 0.168], ["Si", 0.8333, 0.0, 0.168], ["Si", 0.6667, 0.1667, 0.168], ["Si", 0.8333, 0.5, 0.168], ["Si", 0.0, 0.8333, 0.168], ["Si", 0.0, 0.3333, 0.168], ["C", 1.0, 0.5, 0.1818], ["C", 0.1667, 0.8333, 0.1818], ["C", 0.0, 0.0, 0.1818], ["C", 0.1667, 0.3333, 0.1818], ["C", 0.3333, 0.6667, 0.1818], ["C", 0.3333, 0.1667, 0.1818], ["C", 0.5, 0.5, 0.1818], ["C", 0.6667, 0.8333, 0.1818], ["C", 0.5, 1.0, 0.1818], ["C", 0.6667, 0.3333, 0.1818], ["C", 0.8333, 0.6667, 0.1818], ["C", 0.8333, 0.1667, 0.1818], ["Si", 1.0, 0.5, 0.2239], ["Si", 0.1667, 0.8333, 0.2239], ["Si", 0.0, 0.0, 0.2239], ["Si", 0.1667, 0.3333, 0.2239], ["Si", 0.3333, 0.6667, 0.2239], ["Si", 0.3333, 0.1667, 0.2239], ["Si", 0.5, 0.5, 0.2239], ["Si", 0.6667, 0.8333, 0.2239], ["Si", 0.5, 1.0, 0.2239], ["Si", 0.6667, 0.3333, 0.2239], ["Si", 0.8333, 0.6667, 0.2239], ["Si", 0.8333, 0.1667, 0.2239], ["C", 0.1667, 0.6667, 0.2379], ["C", 0.3333, 0.0, 0.2379], ["C", 0.1667, 0.1667, 0.2379], ["C", 0.3333, 0.5, 0.2379], ["C", 0.5, 0.8333, 0.2379], ["C", 0.5, 0.3333, 0.2379], ["C", 0.6667, 0.6667, 0.2379], ["C", 0.8333, 0.0, 0.2379], ["C", 0.6667, 0.1667, 0.2379], ["C", 0.8333, 0.5, 0.2379], ["C", 0.0, 0.8333, 0.2379], ["C", 0.0, 0.3333, 0.2379], ["H", 0.1667, 0.6667, 0.2617], ["H", 0.3333, 0.0, 0.2617], ["H", 0.1667, 0.1667, 0.2617], ["H", 0.3333, 0.5, 0.2617], ["H", 0.5, 0.8333, 0.2617], ["H", 0.5, 0.3333, 0.2617], ["H", 0.6667, 0.6667, 0.2617], ["H", 0.8333, 0.0, 0.2617], ["H", 0.6667, 0.1667, 0.2617], ["H", 0.8333, 0.5, 0.2617], ["H", 0.0, 0.8333, 0.2617], ["H", 0.0, 0.3333, 0.2617], ["Ga", 0.0887, 0.6759, 0.7369], ["O", 0.2212, 0.8464, 0.756], ["Ga", 0.038, 0.5344, 0.8299], ["O", 0.2489, 0.3834, 0.7564], ["In", 0.0074, 0.6746, 0.6712], ["O", 0.9285, 0.5645, 0.9116], ["O", 0.7275, 0.2604, 0.9127], ["O", 0.6667, 0.5332, 0.8535], ["O", 0.5737, 0.9912, 0.8937], ["O", 0.9521, 0.7562, 0.8576], ["O", 0.6376, 0.4669, 0.9066], ["O", 0.0129, 0.0321, 0.646], ["Ga", 0.9808, 0.1621, 0.8909], ["O", 0.1121, 0.1103, 0.9049], ["O", 0.5909, 0.0298, 0.7553], ["Ga", 0.4444, 0.6437, 0.9312], ["Ga", 0.3324, 0.6763, 0.6867], ["Ga", 0.2288, 0.0128, 0.7381], ["O", 0.1692, 0.6826, 0.6994], ["Ga", 0.0088, 0.727, 0.936], ["O", 0.4456, 0.67, 0.7481], ["O", 0.9185, 0.1898, 0.746], ["O", 0.3242, 0.6784, 0.9065], ["O", 0.131, 0.4627, 0.8064], ["O", 0.8075, 0.0237, 0.9155], ["Ga", 0.3861, 0.3274, 0.7732], ["O", 0.9912, 0.4947, 0.6449], ["Ga", 0.5423, 0.1641, 0.7801], ["O", 0.3961, 0.1584, 0.9148], ["O", 0.0256, 0.3343, 0.9107], ["O", 0.3829, 0.167, 0.7556], ["O", 0.0427, 0.9842, 0.7442], ["Ga", 0.9113, 0.7129, 0.8156], ["Ga", 0.1507, 0.0123, 0.673], ["O", 0.1668, 0.8369, 0.9626], ["O", 0.8993, 0.8625, 0.8007], ["Ga", 0.2611, 0.7756, 0.8837], ["O", 0.6211, 0.88, 0.8419], ["O", 0.8156, 0.1793, 0.9619], ["O", 0.7859, 0.5361, 0.7987], ["Ga", 0.676, 0.5234, 0.6747], ["O", 0.5056, 0.4989, 0.6461], ["O", 0.5108, 0.3073, 0.8027], ["O", 0.3309, 0.1727, 0.6461], ["Ga", 0.6781, 0.3813, 0.8269], ["O", 0.8569, 0.4491, 0.8485], ["O", 0.2969, 0.024, 0.6992], ["Ga", 0.3414, 0.1617, 0.8293], ["O", 0.6988, 0.3104, 0.7532], ["O", 0.6074, 0.7198, 0.9026], ["O", 0.8529, 0.1838, 0.6463], ["Ga", 0.5696, 0.2689, 0.8978], ["O", 0.1837, 0.335, 0.9636], ["Ga", 0.5063, 0.5632, 0.7237], ["O", 0.678, 0.8347, 0.9621], ["O", 0.8355, 0.6638, 0.9636], ["Ga", 0.8686, 0.8042, 0.7234], ["O", 0.9973, 0.3253, 0.6936], ["Ga", 0.0877, 0.35, 0.731], ["Ga", 0.6679, 0.5034, 0.9464], ["Ga", 0.6836, 0.8985, 0.882], ["O", 0.3758, 0.4556, 0.9082], ["O", 0.3597, 0.73, 0.7974], ["O", 0.1862, 0.3496, 0.6439], ["O", 0.1533, 0.0331, 0.8465], ["Ga", 0.7385, 0.4986, 0.7589], ["O", 0.0833, 0.284, 0.8576], ["Ga", 0.7473, 0.1847, 0.7356], ["O", 0.6678, 0.3495, 0.9642], ["O", 0.0773, 0.6996, 0.8078], ["O", 0.6703, 0.3262, 0.6463], ["O", 0.5069, 0.0162, 0.6467], ["Ga", 0.9101, 0.3898, 0.9303], ["O", 0.5092, 0.8435, 0.7002], ["Ga", 0.9679, 0.9955, 0.8305], ["In", 0.4919, 0.1716, 0.6786], ["Ga", 0.85, 0.9073, 0.9399], ["O", 0.3139, 0.141, 0.966], ["O", 0.3376, 0.6839, 0.6465], ["O", 0.1095, 0.5226, 0.749], ["Ga", 0.5727, 0.8606, 0.7409], ["O", 0.3795, 0.0284, 0.8068], ["O", 0.3503, 0.5139, 0.6972], ["Ga", 0.031, 0.208, 0.6668], ["O", 0.6769, 0.8663, 0.6468], ["Ga", 0.9228, 0.0274, 0.7666], ["O", 0.4009, 0.5622, 0.8521], ["O", 0.5038, 0.3661, 0.6926], ["Ga", 0.4334, 0.7316, 0.8355], ["O", 0.9039, 0.6591, 0.7425], ["O", 0.686, 0.66, 0.7042], ["O", 0.824, 0.4859, 0.6911], ["Ga", 0.2714, 0.5631, 0.7727], ["O", 0.1601, 0.8577, 0.6457], ["O", 0.3586, 0.8532, 0.8489], ["Ga", 0.3258, 0.0011, 0.9406], ["O", 0.1354, 0.6022, 0.8645], ["O", 0.7627, 0.886, 0.7437], ["Ga", 0.8386, 0.5767, 0.8764], ["Ga", 0.2624, 0.8378, 0.7973], ["O", 0.9233, 0.8194, 0.915], ["O", 0.8196, 0.653, 0.6457], ["Ga", 0.622, 0.9695, 0.6704], ["Ga", 0.3422, 0.3618, 0.6718], ["O", 0.0007, 0.8469, 0.6931], ["In", 0.2097, 0.4735, 0.8835], ["O", 0.5544, 0.4822, 0.7549], ["O", 0.0026, 0.0024, 0.9648], ["O", 0.4957, 0.0075, 0.9595], ["Ga", 0.6717, 0.0808, 0.9312], ["O", 0.8844, 0.9865, 0.8667], ["O", 0.5107, 0.5107, 0.9627], ["O", 0.1715, 0.1958, 0.6901], ["O", 0.9619, 0.1246, 0.8033], ["O", 0.6769, 0.2017, 0.813], ["Ga", 0.1173, 0.2936, 0.8177], ["Ga", 0.5369, 0.5499, 0.8784], ["In", 0.2704, 0.2582, 0.9331], ["O", 0.3593, 0.67, 0.9636], ["O", 0.6877, 0.1553, 0.694], ["O", 0.191, 0.8722, 0.9065], ["O", 0.9962, 0.5104, 0.9627], ["Ga", 0.8452, 0.3426, 0.6713], ["Ga", 0.0649, 0.9339, 0.8842], ["O", 0.5114, 0.2224, 0.8577], ["In", 0.5624, 0.0506, 0.846], ["O", 0.269, 0.2672, 0.8085]]}, "structure_after_r2scan": {"lattice_angstrom": [[9.228, 5.328, 0.0], [-9.228, 5.328, 0.0], [0.0, 0.0, 44.977]], "sites_fractional": [["Si", 0.9974, 0.4977, 0.6086], ["Si", 0.1634, 0.8365, 0.6099], ["Si", 0.9985, 0.0021, 0.6092], ["Si", 0.1698, 0.3365, 0.6076], ["Si", 0.3319, 0.6681, 0.6111], ["Si", 0.3315, 0.1676, 0.6093], ["Si", 0.4998, 0.5005, 0.6099], ["Si", 0.6659, 0.8382, 0.6109], ["Si", 0.4976, 0.9997, 0.6096], ["Si", 0.6644, 0.3304, 0.6095], ["Si", 0.827, 0.6626, 0.6097], ["Si", 0.835, 0.1681, 0.6085], ["C", 0.1648, 0.6682, 0.5966], ["C", 0.3321, 0.001, 0.5959], ["C", 0.1663, 0.1671, 0.5948], ["C", 0.335, 0.5034, 0.5956], ["C", 0.4981, 0.8341, 0.5961], ["C", 0.4994, 0.3333, 0.5957], ["C", 0.6645, 0.6692, 0.5965], ["C", 0.8328, 0.0012, 0.5955], ["C", 0.6661, 0.1654, 0.5957], ["C", 0.8303, 0.4979, 0.5952], ["C", 0.9954, 0.8327, 0.5961], ["C", 0.0009, 0.3338, 0.5948], ["Si", 0.1665, 0.6671, 0.5539], ["Si", 0.3331, 0.0, 0.5536], ["Si", 0.1667, 0.1665, 0.5531], ["Si", 0.3341, 0.5011, 0.5536], ["Si", 0.4996, 0.8332, 0.5539], ["Si", 0.4999, 0.3332, 0.5535], ["Si", 0.6661, 0.6673, 0.5539], ["Si", 0.8331, 0.9999, 0.5534], ["Si", 0.6666, 0.1663, 0.5534], ["Si", 0.8325, 0.4995, 0.5534], ["Si", 0.9987, 0.8329, 0.5537], ["Si", 0.0001, 0.3333, 0.553], ["C", 0.1667, 0.5, 0.5394], ["C", 0.3333, 0.8333, 0.5394], ["C", 0.1667, 1.0, 0.5394], ["C", 0.3333, 0.3333, 0.5394], ["C", 0.5, 0.6667, 0.5394], ["C", 0.5, 0.1667, 0.5394], ["C", 0.6667, 0.5, 0.5394], ["C", 0.8333, 0.8333, 0.5394], ["C", 0.6667, 1.0, 0.5394], ["C", 0.8333, 0.3333, 0.5394], ["C", 0.0, 0.6667, 0.5394], ["C", 0.0, 0.1667, 0.5394], ["Si", 0.1667, 0.5, 0.4973], ["Si", 0.3333, 0.8333, 0.4973], ["Si", 0.1667, 1.0, 0.4973], ["Si", 0.3333, 0.3333, 0.4973], ["Si", 0.5, 0.6667, 0.4973], ["Si", 0.5, 0.1667, 0.4973], ["Si", 0.6667, 0.5, 0.4973], ["Si", 0.8333, 0.8333, 0.4973], ["Si", 0.6667, 1.0, 0.4973], ["Si", 0.8333, 0.3333, 0.4973], ["Si", 0.0, 0.6667, 0.4973], ["Si", 0.0, 0.1667, 0.4973], ["C", 0.1667, 0.6667, 0.4833], ["C", 0.3333, 0.0, 0.4833], ["C", 0.1667, 0.1667, 0.4833], ["C", 0.3333, 0.5, 0.4833], ["C", 0.5, 0.8333, 0.4833], ["C", 0.5, 0.3333, 0.4833], ["C", 0.6667, 0.6667, 0.4833], ["C", 0.8333, 0.0, 0.4833], ["C", 0.6667, 0.1667, 0.4833], ["C", 0.8333, 0.5, 0.4833], ["C", 0.0, 0.8333, 0.4833], ["C", 0.0, 0.3333, 0.4833], ["Si", 0.1667, 0.6667, 0.4413], ["Si", 0.3333, 0.0, 0.4413], ["Si", 0.1667, 0.1667, 0.4413], ["Si", 0.3333, 0.5, 0.4413], ["Si", 0.5, 0.8333, 0.4413], ["Si", 0.5, 0.3333, 0.4413], ["Si", 0.6667, 0.6667, 0.4413], ["Si", 0.8333, 0.0, 0.4413], ["Si", 0.6667, 0.1667, 0.4413], ["Si", 0.8333, 0.5, 0.4413], ["Si", 0.0, 0.8333, 0.4413], ["Si", 0.0, 0.3333, 0.4413], ["C", 1.0, 0.5, 0.4275], ["C", 0.1667, 0.8333, 0.4275], ["C", 0.0, 0.0, 0.4275], ["C", 0.1667, 0.3333, 0.4275], ["C", 0.3333, 0.6667, 0.4275], ["C", 0.3333, 0.1667, 0.4275], ["C", 0.5, 0.5, 0.4275], ["C", 0.6667, 0.8333, 0.4275], ["C", 0.5, 1.0, 0.4275], ["C", 0.6667, 0.3333, 0.4275], ["C", 0.8333, 0.6667, 0.4275], ["C", 0.8333, 0.1667, 0.4275], ["Si", 1.0, 0.5, 0.3854], ["Si", 0.1667, 0.8333, 0.3854], ["Si", 0.0, 0.0, 0.3854], ["Si", 0.1667, 0.3333, 0.3854], ["Si", 0.3333, 0.6667, 0.3854], ["Si", 0.3333, 0.1667, 0.3854], ["Si", 0.5, 0.5, 0.3854], ["Si", 0.6667, 0.8333, 0.3854], ["Si", 0.5, 1.0, 0.3854], ["Si", 0.6667, 0.3333, 0.3854], ["Si", 0.8333, 0.6667, 0.3854], ["Si", 0.8333, 0.1667, 0.3854], ["C", 0.1667, 0.6667, 0.3713], ["C", 0.3333, 0.0, 0.3713], ["C", 0.1667, 0.1667, 0.3713], ["C", 0.3333, 0.5, 0.3713], ["C", 0.5, 0.8333, 0.3713], ["C", 0.5, 0.3333, 0.3713], ["C", 0.6667, 0.6667, 0.3713], ["C", 0.8333, 0.0, 0.3713], ["C", 0.6667, 0.1667, 0.3713], ["C", 0.8333, 0.5, 0.3713], ["C", 0.0, 0.8333, 0.3713], ["C", 0.0, 0.3333, 0.3713], ["H", 0.1667, 0.6667, 0.3476], ["H", 0.3333, 0.0, 0.3476], ["H", 0.1667, 0.1667, 0.3476], ["H", 0.3333, 0.5, 0.3476], ["H", 0.5, 0.8333, 0.3476], ["H", 0.5, 0.3333, 0.3476], ["H", 0.6667, 0.6667, 0.3476], ["H", 0.8333, 0.0, 0.3476], ["H", 0.6667, 0.1667, 0.3476], ["H", 0.8333, 0.5, 0.3476], ["H", 0.0, 0.8333, 0.3476], ["H", 0.0, 0.3333, 0.3476], ["Si", 0.0004, 0.4978, 0.9987], ["Si", 0.165, 0.8291, 0.0005], ["Si", 0.0015, 0.0018, 0.0003], ["Si", 0.1701, 0.3319, 0.999], ["Si", 0.3385, 0.6645, 0.999], ["Si", 0.3308, 0.162, 0.0019], ["Si", 0.4991, 0.5004, 1.0], ["Si", 0.67, 0.833, 0.9993], ["Si", 0.501, 0.9977, 0.999], ["Si", 0.6662, 0.3327, 0.0005], ["Si", 0.8333, 0.6629, 0.0013], ["Si", 0.8315, 0.1675, 0.9981], ["C", 0.1684, 0.6642, 0.0127], ["C", 0.3338, 0.9952, 0.0138], ["C", 0.1667, 0.1654, 0.0147], ["C", 0.3342, 0.4987, 0.0141], ["C", 0.503, 0.8337, 0.0131], ["C", 0.4986, 0.3324, 0.0137], ["C", 0.6673, 0.6654, 0.0139], ["C", 0.8338, 0.0016, 0.0133], ["C", 0.665, 0.1649, 0.0132], ["C", 0.8347, 0.498, 0.0144], ["C", 0.9996, 0.8318, 0.0137], ["C", 0.0005, 0.3316, 0.0124], ["Si", 0.1669, 0.6658, 0.0554], ["Si", 0.3336, 0.9986, 0.056], ["Si", 0.1663, 0.1668, 0.0562], ["Si", 0.3335, 0.4997, 0.0558], ["Si", 0.5008, 0.8338, 0.0554], ["Si", 0.4996, 0.3336, 0.0559], ["Si", 0.6665, 0.6664, 0.0559], ["Si", 0.8333, 0.0008, 0.0555], ["Si", 0.6663, 0.1659, 0.0556], ["Si", 0.8337, 0.4995, 0.0561], ["Si", 0.9998, 0.8329, 0.056], ["Si", 0.9999, 0.3328, 0.0551], ["C", 0.1667, 0.5, 0.0699], ["C", 0.3333, 0.8333, 0.0699], ["C", 0.1667, 1.0, 0.0699], ["C", 0.3333, 0.3333, 0.0699], ["C", 0.5, 0.6667, 0.0699], ["C", 0.5, 0.1667, 0.0699], ["C", 0.6667, 0.5, 0.0699], ["C", 0.8333, 0.8333, 0.0699], ["C", 0.6667, 1.0, 0.0699], ["C", 0.8333, 0.3333, 0.0699], ["C", 0.0, 0.6667, 0.0699], ["C", 0.0, 0.1667, 0.0699], ["Si", 0.1667, 0.5, 0.112], ["Si", 0.3333, 0.8333, 0.112], ["Si", 0.1667, 1.0, 0.112], ["Si", 0.3333, 0.3333, 0.112], ["Si", 0.5, 0.6667, 0.112], ["Si", 0.5, 0.1667, 0.112], ["Si", 0.6667, 0.5, 0.112], ["Si", 0.8333, 0.8333, 0.112], ["Si", 0.6667, 1.0, 0.112], ["Si", 0.8333, 0.3333, 0.112], ["Si", 0.0, 0.6667, 0.112], ["Si", 0.0, 0.1667, 0.112], ["C", 0.1667, 0.6667, 0.126], ["C", 0.3333, 0.0, 0.126], ["C", 0.1667, 0.1667, 0.126], ["C", 0.3333, 0.5, 0.126], ["C", 0.5, 0.8333, 0.126], ["C", 0.5, 0.3333, 0.126], ["C", 0.6667, 0.6667, 0.126], ["C", 0.8333, 0.0, 0.126], ["C", 0.6667, 0.1667, 0.126], ["C", 0.8333, 0.5, 0.126], ["C", 0.0, 0.8333, 0.126], ["C", 0.0, 0.3333, 0.126], ["Si", 0.1667, 0.6667, 0.168], ["Si", 0.3333, 0.0, 0.168], ["Si", 0.1667, 0.1667, 0.168], ["Si", 0.3333, 0.5, 0.168], ["Si", 0.5, 0.8333, 0.168], ["Si", 0.5, 0.3333, 0.168], ["Si", 0.6667, 0.6667, 0.168], ["Si", 0.8333, 0.0, 0.168], ["Si", 0.6667, 0.1667, 0.168], ["Si", 0.8333, 0.5, 0.168], ["Si", 0.0, 0.8333, 0.168], ["Si", 0.0, 0.3333, 0.168], ["C", 1.0, 0.5, 0.1818], ["C", 0.1667, 0.8333, 0.1818], ["C", 0.0, 0.0, 0.1818], ["C", 0.1667, 0.3333, 0.1818], ["C", 0.3333, 0.6667, 0.1818], ["C", 0.3333, 0.1667, 0.1818], ["C", 0.5, 0.5, 0.1818], ["C", 0.6667, 0.8333, 0.1818], ["C", 0.5, 1.0, 0.1818], ["C", 0.6667, 0.3333, 0.1818], ["C", 0.8333, 0.6667, 0.1818], ["C", 0.8333, 0.1667, 0.1818], ["Si", 1.0, 0.5, 0.2239], ["Si", 0.1667, 0.8333, 0.2239], ["Si", 0.0, 0.0, 0.2239], ["Si", 0.1667, 0.3333, 0.2239], ["Si", 0.3333, 0.6667, 0.2239], ["Si", 0.3333, 0.1667, 0.2239], ["Si", 0.5, 0.5, 0.2239], ["Si", 0.6667, 0.8333, 0.2239], ["Si", 0.5, 1.0, 0.2239], ["Si", 0.6667, 0.3333, 0.2239], ["Si", 0.8333, 0.6667, 0.2239], ["Si", 0.8333, 0.1667, 0.2239], ["C", 0.1667, 0.6667, 0.2379], ["C", 0.3333, 0.0, 0.2379], ["C", 0.1667, 0.1667, 0.2379], ["C", 0.3333, 0.5, 0.2379], ["C", 0.5, 0.8333, 0.2379], ["C", 0.5, 0.3333, 0.2379], ["C", 0.6667, 0.6667, 0.2379], ["C", 0.8333, 0.0, 0.2379], ["C", 0.6667, 0.1667, 0.2379], ["C", 0.8333, 0.5, 0.2379], ["C", 0.0, 0.8333, 0.2379], ["C", 0.0, 0.3333, 0.2379], ["H", 0.1667, 0.6667, 0.2617], ["H", 0.3333, 0.0, 0.2617], ["H", 0.1667, 0.1667, 0.2617], ["H", 0.3333, 0.5, 0.2617], ["H", 0.5, 0.8333, 0.2617], ["H", 0.5, 0.3333, 0.2617], ["H", 0.6667, 0.6667, 0.2617], ["H", 0.8333, 0.0, 0.2617], ["H", 0.6667, 0.1667, 0.2617], ["H", 0.8333, 0.5, 0.2617], ["H", 0.0, 0.8333, 0.2617], ["H", 0.0, 0.3333, 0.2617], ["Ga", 0.0712, 0.6421, 0.7369], ["O", 0.2035, 0.8126, 0.7561], ["Ga", 0.0194, 0.4975, 0.8301], ["O", 0.2348, 0.3508, 0.7565], ["In", 0.0011, 0.6606, 0.6707], ["O", 0.9037, 0.5303, 0.9128], ["O", 0.709, 0.2288, 0.9131], ["O", 0.6467, 0.4953, 0.8542], ["O", 0.5574, 0.9552, 0.8949], ["O", 0.9303, 0.7194, 0.8583], ["O", 0.6167, 0.4338, 0.9075], ["O", 0.0049, 0.0197, 0.6461], ["Ga", 0.9597, 0.1297, 0.8901], ["O", 0.0939, 0.0795, 0.9034], ["O", 0.5775, 0.9982, 0.7556], ["Ga", 0.4223, 0.6041, 0.9326], ["Ga", 0.3198, 0.6523, 0.6868], ["Ga", 0.2141, 0.9806, 0.7382], ["O", 0.1576, 0.6603, 0.6996], ["Ga", 0.0031, 0.6994, 0.9357], ["O", 0.4339, 0.6381, 0.7484], ["O", 0.9041, 0.1597, 0.7457], ["O", 0.3031, 0.6386, 0.9072], ["O", 0.1139, 0.428, 0.8061], ["O", 0.7955, 0.9969, 0.9158], ["Ga", 0.3711, 0.2935, 0.7736], ["O", 0.9868, 0.484, 0.645], ["Ga", 0.5255, 0.1275, 0.7808], ["O", 0.3708, 0.1173, 0.9133], ["O", 0.0065, 0.3012, 0.9113], ["O", 0.3678, 0.1329, 0.7561], ["O", 0.0292, 0.9532, 0.7454], ["Ga", 0.8909, 0.6753, 0.8164], ["Ga", 0.1363, 0.9947, 0.6736], ["O", 0.1623, 0.8293, 0.9628], ["O", 0.8774, 0.8235, 0.8013], ["Ga", 0.242, 0.737, 0.8843], ["O", 0.6009, 0.8425, 0.8431], ["O", 0.8149, 0.1748, 0.9615], ["O", 0.766, 0.4987, 0.7993], ["Ga", 0.6673, 0.5046, 0.6737], ["O", 0.4998, 0.4885, 0.6464], ["O", 0.493, 0.2707, 0.8032], ["O", 0.3255, 0.1671, 0.6464], ["Ga", 0.6575, 0.3443, 0.8279], ["O", 0.838, 0.4122, 0.8488], ["O", 0.2841, 0.0062, 0.6992], ["Ga", 0.3229, 0.1255, 0.8296], ["O", 0.684, 0.2778, 0.7541], ["O", 0.5883, 0.6835, 0.9037], ["O", 0.8474, 0.177, 0.6458], ["Ga", 0.5495, 0.2362, 0.899], ["O", 0.1856, 0.3338, 0.9635], ["Ga", 0.4925, 0.529, 0.7234], ["O", 0.6806, 0.8342, 0.9629], ["O", 0.8308, 0.6549, 0.9637], ["Ga", 0.8546, 0.7739, 0.7241], ["O", 0.9832, 0.3037, 0.6939], ["Ga", 0.075, 0.3187, 0.7306], ["Ga", 0.6636, 0.4925, 0.9461], ["Ga", 0.6654, 0.8613, 0.8832], ["O", 0.3551, 0.4177, 0.9089], ["O", 0.3416, 0.6953, 0.7978], ["O", 0.1776, 0.3378, 0.6443], ["O", 0.1335, 0.9964, 0.8463], ["Ga", 0.7224, 0.4656, 0.7594], ["O", 0.0621, 0.2519, 0.8573], ["Ga", 0.7318, 0.1546, 0.7355], ["O", 0.668, 0.3427, 0.9643], ["O", 0.0579, 0.6638, 0.8083], ["O", 0.6622, 0.3183, 0.6466], ["O", 0.4976, 0.0045, 0.6469], ["Ga", 0.893, 0.3577, 0.9329], ["O", 0.4955, 0.8184, 0.7005], ["Ga", 0.9465, 0.9576, 0.8305], ["In", 0.4805, 0.1546, 0.6786], ["Ga", 0.8489, 0.8898, 0.9408], ["O", 0.3199, 0.1382, 0.9659], ["O", 0.3333, 0.6746, 0.6469], ["O", 0.0972, 0.4916, 0.7486], ["Ga", 0.5591, 0.8288, 0.741], ["O", 0.3583, 0.9912, 0.8072], ["O", 0.3367, 0.49, 0.6972], ["Ga", 0.0206, 0.1929, 0.6663], ["O", 0.6718, 0.8584, 0.647], ["Ga", 0.9083, 0.999, 0.7663], ["O", 0.3826, 0.5266, 0.8529], ["O", 0.4923, 0.3491, 0.6929], ["Ga", 0.4148, 0.6954, 0.8359], ["O", 0.8881, 0.6276, 0.7433], ["O", 0.6741, 0.6341, 0.7046], ["O", 0.8165, 0.4691, 0.6911], ["Ga", 0.2573, 0.5306, 0.7726], ["O", 0.1536, 0.8487, 0.6462], ["O", 0.341, 0.8167, 0.8498], ["Ga", 0.3228, 0.985, 0.9428], ["O", 0.1156, 0.5654, 0.8647], ["O", 0.7491, 0.8566, 0.744], ["Ga", 0.8201, 0.5392, 0.8768], ["Ga", 0.2422, 0.8014, 0.7975], ["O", 0.9136, 0.7955, 0.916], ["O", 0.8143, 0.6426, 0.646], ["Ga", 0.604, 0.9477, 0.6708], ["Ga", 0.3317, 0.3431, 0.6708], ["O", 0.9895, 0.8269, 0.6939], ["In", 0.1901, 0.4372, 0.8841], ["O", 0.5384, 0.4485, 0.7551], ["O", 0.0055, 0.0057, 0.9641], ["O", 0.4941, 0.9971, 0.9605], ["Ga", 0.6612, 0.0523, 0.9318], ["O", 0.8633, 0.9533, 0.8664], ["O", 0.5107, 0.5096, 0.9624], ["O", 0.1577, 0.1786, 0.6905], ["O", 0.9465, 0.0897, 0.8032], ["O", 0.6554, 0.1626, 0.8141], ["Ga", 0.1001, 0.2592, 0.8176], ["Ga", 0.5175, 0.5135, 0.8795], ["In", 0.2362, 0.2202, 0.9339], ["O", 0.3586, 0.6668, 0.9636], ["O", 0.6731, 0.1317, 0.6942], ["O", 0.167, 0.8298, 0.906], ["O", 0.9957, 0.5035, 0.9621], ["Ga", 0.8382, 0.328, 0.6709], ["Ga", 0.0501, 0.8991, 0.8843], ["O", 0.4938, 0.1885, 0.8585], ["In", 0.5435, 0.014, 0.8476], ["O", 0.2521, 0.2327, 0.8088]]}, "definitions": "The barrier for holes is the channel's valence edge less the insulator's, and that for electrons is the insulator's conduction edge less the channel's. By our own rule, the glass's valence edge passes over one filled level for every 20 anions, which in oxides usually puts it 0.2 to 0.7 eV under the highest, and with nitrogen can put it further. Its conduction edge passes over up to as many empty levels that are spread over fewer than ten atoms.", "run_times": ["r²SCAN and HSE06 on the channel's crystal (8 atoms): 8 s on 16 vCPUs (Intel Xeon).", "melt, quench and vibrations of the glass with PET-MAD, 6 runs (125 atoms): 2,489 to 2,679 s each on 4 vCPUs (AMD EPYC).", "r²SCAN relaxation of the glass in the DFT code, 6 runs (125 atoms): 216 to 1,384 s each on 16 vCPUs (AMD EPYC, Intel Xeon).", "levels of the glass in the DFT code, once with HSE06 and twice with dielectric-dependent PBE0, 6 runs (125 atoms): 397 to 1,315 s each on 16 vCPUs (AMD EPYC, Intel Xeon).", "melt and quench of the insulator on the channel with PET-MAD, 10 runs (295 atoms): 1,410 to 2,205 s each on 16 vCPUs (AMD EPYC).", "r²SCAN relaxation of the stack in the DFT code, 10 runs (391 atoms): 212 to 518 s each on 16 vCPUs (Intel Xeon)."]}